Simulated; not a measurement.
{"formula": "ZnInGaO4", "space_group": "R3m", "property": "point defect", "of": {"defect": "La on Zn's site"}, "method": {"name": "HSE06 supercell at one k-point, with the atoms relaxed from where r²SCAN left them after a search in PBEsol, and corrected for its size, with r²SCAN's changes of energy in a larger supercell of 175 atoms", "program": "VASP 6.6.1, with our DFT code for the band gap and the permittivities, and pydefect 0.10.1 for the correction", "known_error": "Twenty donors' levels were 0.13 eV from measured ones on average, but the eight deeper than 0.1 eV were 0.3 off and the worst 1.2; those tests had no larger supercell and no relaxation in the hybrid. This method failed a later check on impurities of many sorts, though it would have passed without the cases in Ge. It missed 11 of 52 measured levels, and we allowed at most a fifth. With each missed one put at a band edge, it was off by 17% of the gap on average, and a guess of mid-gap by 24%. That leaves out 54 more, which it hadn't settled or hadn't been run for. Of the 33 in hosts other than Ge it missed 2, and was off by 9%, against that guess's 24%."}, "notes": ["Charges from +1 to −1 were calculated, in a supercell of 63 atoms whose images lie 9.9 Å apart. There, at one mean-value k-point, away from Γ, VASP relaxed eleven defect structures with PBEsol, and then, with r²SCAN, the best at each charge that the defect held. A relaxation stops, often at its first step in the second functional, once it is predicted to gain under 4 meV more in the first or 8 meV in the second, and that gain is counted. One that runs out of steps may have up to 50 meV left. The size correction (after Kumagai and Oba) uses a static permittivity of 9.4 to 13.0 by axis.", "Only the nearest neighbours are listed, so longer bonds may be left out.", "The remaining notes are on the crystal's structure and ground state.", "The gap of an oxide of Zn, Cd, In or tetravalent Sn in r²SCAN is often half the real one."], "caution": "Some of these results are doubtful; see the notes after them.", "values": {"host_band_gap_eV": 3.03, "stable_charges": [1, 0], "further_charges_may_be_stable": true, "transition_levels": [{"charges": "+1/0", "above_valence_band_eV": 3.0, "below_conduction_band_eV": 0.03, "kind": "shallow donor"}]}, "structure": {"cell": {"a": 3.311, "c": 25.764}, "sites": [["Zn", "3a", 0, 0, 0], ["In", "3a", 0, 0, 0.2157], ["Ga", "3a", 0, 0, 0.4316], ["O", "3a", 0, 0, 0.0977], ["O", "3a", 0, 0, 0.3553], ["O", "3a", 0, 0, 0.5074], ["O", "3a", 0, 0, 0.9235]], "relaxed_in": "r²SCAN", "starting_structure": "a calculated one from the Materials Project"}, "ground_state": {"method": "r²SCAN", "program": "our DFT code", "energy_above_hull_meV_per_atom": 22, "magnetic_order": "none"}, "notes_on_the_results": {"notes": ["VASP then relaxed the perfect cell and two of the defect's structures in HSE06, on the same lattice. The perfect cell's atoms moved by up to 0.02 Å, which gained 0.02 eV, and the defect's structures were given the same moves beforehand. The valence-band top is the perfect cell's highest level, moved by r²SCAN's step from its k-point to the true top. The gap of 3.03 eV is HSE06's by our DFT code on r²SCAN's structure, plus the 0.02 eV by which relaxing widened it at the cell's k-point.", "With r²SCAN, VASP also relaxed the states that are stable or nearly so in a larger supercell, of 175 atoms whose images lie 12.8 Å apart, and corrected them likewise. That changed their energies by −0.16 eV at +1. HSE06 wasn't run in that cell, and its energies at those charges are given the same changes.", "As the Fermi level rises through the gap, the defect's charge goes from +1 to 0. (+1/0) is shallow: no deeper state of its electron was found, and a hydrogen-like model with a calculated band mass of 0.23 free-electron masses binds it by roughly 0.029 eV. No negative state was found to be stable in the gap.", "Counting from the valence-band top, the study from r²SCAN's energies, in HSE06's gap of 3.01 eV on r²SCAN's structure, has (+1/0) shallow, about 0.029 eV from the conduction-band bottom by a hydrogen-like model.", "At a charge of +1, it has 5 O at 2.19 to 2.55 Å, where Zn had 5 O at 1.98 to 2.53 Å.", "In HSE06 some of the charge is in a band at a charge of 0, so that state is left out.", "The defect's own relaxation in HSE06 gained 0.04 eV at +1.", "Where La has a partly filled d or f shell, its levels are less sure, since its starting structures and spins come from semilocal functionals, and a hybrid too can misplace such a shell. At a charge of −1 the extra electrons spread widely from each of the search's usual starting structures that settled in PBEsol, whose conduction band lies too low. So four distorted starting structures were relaxed again at a k-point where that band lies 1.12 eV higher. None gave a settled structure with those electrons localised in the gap. A DX centre isn't ruled out.", "These further numbers aren't settled. A state at a charge of 0 isn't counted, since some of the charge is in a band. If it is counted, then by HSE06's own states, at +1 and 0, (+1/0) lies 0.81 eV inside the conduction band. The energy of so spread an electron depends on the cell. At its one k-point, the perfect crystal's lowest empty level lies 0.98 eV above the conduction-band bottom, and the electron gains up to 0.18 eV by exchange with itself.", "A shallow level's depth isn't the hybrid's own, since the model takes its mass and permittivity from the study in r²SCAN. HSE06 often makes so wide a gap too narrow, by a few tenths of an eV or, in the widest, by over 2 eV, so levels may lie further from one edge or both than is given, and one just inside the true gap may be missed.", "The functionals r²SCAN, HSE06 and DD-RSH-CAM agree that this defect can turn positive (a donor level), and that it is stable at a charge of +1 and 0. A level counts here however deep it is, and needn't dope the crystal. Further charges may be stable in each. The one level that can be compared is (+1/0): r²SCAN, HSE06 and DD-RSH-CAM make it shallow by the same hydrogen-like model, and differ by under 1% of the gap. These results aren't independent: each hybrid starts from r²SCAN's structures and spins and tries no other charge, and r²SCAN takes HSE06's band edges.", "Across a series of dopants on Zn's site in this crystal, r²SCAN, HSE06 and DD-RSH-CAM mostly agree on the trend of the levels that all three give as values. Among 15 dopants, 74 pairs of those levels have the same charges and lie at least 5% of the gap apart in some functional, and all three put 62 of these pairs in the same order. That leaves out any level that one of them doesn't settle, on which they may agree less. On whether a dopant can turn positive, negative, both or neither anywhere in the gap, they agree for 13 of the 15 whose stable charges all three give."]}, "run_times": {"this_property": ["Our DFT code, r²SCAN single point (7 atoms, 121 k-points): 4 s on 4 vCPUs (AMD EPYC).", "Our DFT code, HSE06 single point with band energies (7 atoms, 121 k-points, bands at 3 k-points): 31 s on 16 vCPUs (AMD EPYC).", "Our DFT code, r²SCAN single point with band energies (7 atoms, 432 k-points, bands at 4 k-points): 5 s on 4 vCPUs (AMD EPYC).", "Our DFT code, r²SCAN DFPT Γ-point phonons, permittivity and Born charges with their ground state (7 atoms, 256 k-points, further k-points of its own for the field's response): 15 s on 16 vCPUs (AMD EPYC).", "pydefect, finite-size charge corrections, 12 runs: 2 to 3 s each on 4 vCPUs (AMD EPYC), summing to 29 s.", "Its runs, timed or not, include those on the perfect crystal, and the semilocal search for the defect's structures."]}}